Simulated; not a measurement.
{"formula": "Bi4Cu3V2O14", "space_group": "P-1", "property": "effective masses", "method": {"name": "r²SCAN without spin–orbit coupling or phonons, as the bare bands' conductivity masses, averaged over each edge's carriers at 300 K", "program": "The DFT code and BoltzTraP2 26.3.1", "known_error": "We have no test on magnets or on bands as narrow as its electrons' and holes', whose masses depend strongly on the functional, and whose real carriers often hop as small polarons."}, "notes": ["A carrier's mass is the harmonic mean over directions.", "The distance to the next band is the least at one k-point, among the states within 0.1 eV of the edge.", "The moments are held in their order, which a real crystal may have lost at 300 K. Another order, even of nearly the same energy, can halve or double a heavy mass.", "Values are capped at 50 mₑ. A heavier mass is only rough, and the interpolation's noise can make it far too light.", "The remaining notes are on the crystal's structure and ground state.", "r²SCAN can choose the wrong magnetic order, or give one to a crystal that really has none."], "caution": "Some of these results are doubtful; see the notes after them.", "values": {"electron_mass_mₑ": 17, "electron_masses_by_direction_mₑ": {"along c": 7.8, "at 25° from b": 31, "at 19° from the normal to the bc plane": "over 50"}, "electron_density_of_states_mass_mₑ": 10, "effective_density_of_conduction_states_at_300_K_per_cm3": 8e+20, "distance_to_the_next_conduction_band_of_its_spin_eV": 0.0, "hole_mass_mₑ": 12, "hole_masses_by_direction_mₑ": {"along c": 4.1, "at 7° from the normal to the bc plane": "over 50", "at 13° from the normal to the ac plane": "over 50"}, "hole_density_of_states_mass_mₑ": 10, "effective_density_of_valence_states_at_300_K_per_cm3": 8.1e+20, "distance_to_the_next_valence_band_of_its_spin_eV": 0.2}, "structure": {"cell": {"a": 5.307, "b": 7.96, "c": 8.068, "alpha": 74.55, "beta": 89.72, "gamma": 70.67}, "sites": [["Bi", "2i", 0.1118, 0.7945, 0.6987], ["Bi", "2i", 0.4333, 0.1543, 0.639], ["Cu", "1a", 0, 0, 0], ["Cu", "2i", 0.3605, 0.2225, 0.0202], ["V", "2i", 0.255, 0.5722, 0.2487], ["O", "2i", 0.0082, 0.3431, 0.9035], ["O", "2i", 0.194, 0.6847, 0.4058], ["O", "2i", 0.2201, 0.0463, 0.1661], ["O", "2i", 0.2474, 0.9989, 0.5045], ["O", "2i", 0.2922, 0.9251, 0.8581], ["O", "2i", 0.3374, 0.3346, 0.3334], ["O", "2i", 0.4715, 0.3904, 0.8456]], "relaxed_in": "r²SCAN", "starting_structure": "a measured one from the Crystallography Open Database"}, "ground_state": {"method": "r²SCAN", "program": "dft", "energy_above_hull_meV_per_atom": 0, "magnetic_order": "antiferromagnetic"}, "notes_on_the_results": {"notes": ["Electrons: 7.84 mₑ along c, 30.8 at 25° from b and 83 at 19° from the normal to the bc plane, with a harmonic mean of 17.4. Their density-of-states mass, with all bands and valleys, is 10.0 mₑ. At the edge's own wavevector, the next band of its spin lies 0.10 eV higher. Among the states within 0.1 eV of the edge, that vertical distance falls to zero.", "Holes: 4.08 mₑ along c, 170 at 7° from the normal to the bc plane and 530 at 13° from the normal to the ac plane, with a harmonic mean of 11.9. Their density-of-states mass, with all bands and valleys, is 10.1 mₑ. At the edge's own wavevector, the next band of its spin lies 0.22 eV lower. Among the states within 0.1 eV of the edge, that vertical distance falls to about 0.20 eV.", "The gap of these bands, 1.38 eV, is well under HSE06's, 3.55, but HSE06 can overstate the gaps of such compounds, so either may be the nearer.", "The magnetic cell is twice as large as the crystal's primitive cell. That folds the bands, so the next band can be the same one, brought from another wavevector.", "The remaining notes are on the crystal's structure and ground state.", "Without a U, the gap in r²SCAN of a compound with moments on an open d shell can be several times too narrow."]}, "run_times": {"this_property": ["r²SCAN single point with band energies, 6 runs (46 atoms, 64 k-points, spin-polarised): from 96 s (bands at 51 k-points) to 4.0 min (bands at 160 k-points) on 16 vCPUs (AMD EPYC), summing to 18 min.", "BoltzTraP2, band interpolation and Boltzmann transport (46 atoms, 12 bands, 169 irreducible k-points): 4 s on 4 vCPUs (AMD EPYC).", "Together these used 4.8 vCPU-hours."]}}